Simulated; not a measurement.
{"formula": "ScVO4", "space_group": "I4_1/a", "property": "effective masses", "method": {"name": "r²SCAN without spin–orbit coupling or phonons, as the bare bands' conductivity masses, averaged over each edge's carriers at 300 K", "program": "The DFT code and BoltzTraP2 26.3.1"}, "notes": ["A carrier's mass is the harmonic mean over directions.", "The distance to the next band is the least at one k-point, among the states within 0.1 eV of the edge.", "The remaining notes are on the crystal's structure and ground state.", "In our tests on thirteen oxides of pentavalent V, the gap in r²SCAN was from 13% narrower than the measured one to 30% wider, and more often wider."], "caution": "Some of these results are doubtful; see the notes after them.", "values": {"electron_mass_mₑ": 4.0, "electron_masses_by_direction_mₑ": {"in the ab plane": 2.8, "along c": 26}, "electron_density_of_states_mass_mₑ": 6.5, "effective_density_of_conduction_states_at_300_K_per_cm3": 4.1e+20, "conduction_bottom_at": "Γ", "distance_to_the_next_conduction_band_eV": 0.0, "hole_mass_mₑ": 2.8, "hole_masses_by_direction_mₑ": {"in the ab plane": 1.9, "along c": 41}, "hole_density_of_states_mass_mₑ": 7.3, "effective_density_of_valence_states_at_300_K_per_cm3": 4.9e+20, "valence_top_at": "Γ", "distance_to_the_next_valence_band_eV": 0.0}, "structure": {"origin_choice": 2, "cell": {"a": 4.851, "c": 10.619}, "sites": [["Sc", "4a", 0, 0.25, 0.125], ["V", "4b", 0, 0.25, 0.625], ["O", "16f", 0.1618, 0.0111, 0.2928]], "relaxed_in": "r²SCAN", "starting_structure": "a guess, made by putting other elements into a known structure and scaling its cell"}, "ground_state": {"method": "r²SCAN", "program": "dft", "energy_above_hull_meV_per_atom": 24, "magnetic_order": "none"}, "notes_on_the_results": {"notes": ["Two bands meet at the valence top.", "The remaining notes are on the crystal's structure and ground state.", "The crystal's relaxation began in space group C2/c with 12 atoms in the primitive cell, and ended within 0.03 Å of the higher symmetry of space group I4_1/a.", "The crystal lies 24 meV per atom above another structure of this formula, a measured one (COD 4501809) in space group I4_1/amd."], "on_the_method": {"known_error": "We have no test on bands as narrow as its electrons', whose masses depend strongly on the functional, and whose real carriers often hop as small polarons, while in our tests the holes' masses of nine semiconductors were 13% off HSE06's."}}, "run_times": {"this_property": ["r²SCAN single point with band energies (12 atoms, 75 k-points, bands at 67 k-points): 12 s on 4 vCPUs (AMD EPYC).", "r²SCAN single point with band energies, 4 runs (12 atoms, 75 k-points): from 8 s to 14 s (both of those: bands at 320 k-points) on 16 vCPUs (AMD EPYC), summing to 42 s.", "BoltzTraP2, band interpolation and Boltzmann transport (12 atoms, 6 bands, 582 irreducible k-points): 11 s on 4 vCPUs (AMD EPYC).", "Together these used 13 vCPU-minutes."]}}